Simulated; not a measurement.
{"step": "Al(CH3)2* + TiBr4* → Al(CH3)2Br* + TiBr3*", "face": "γ-TiAl(110)", "about": "Part of a network of reactions for the thermal atomic layer deposition of TiAl on itself. The slab was cut from the crystal at rev-vdW-DF2's lattice (a = 2.808, c = 4.064 Å), and is 8.4 Å thick, with its lowest 57% of atoms held and Al outermost. Its indices are those of the usual four-atom cell, whose a is √2 times that one. In rev-vdW-DF2 it had the lowest surface energy, by only 1 to 3%, of 8 endings of 5 low-index faces that aren't polar, each in its smallest cell, at chemical potentials midway between those of the film's equilibria with its two neighbouring solids. In rev-vdW-DF2's tests of this slab with Cl, CO and an adatom, a finer k-mesh than the energies' moved an energy of adsorption by up to 0.02 eV (1.3%), a wider cell (where the site was the same) by 0.02 eV (1.4%), and more held layers by 0.09 eV (6.0%), where the percentages are of those energies' mean size. The film is taken to be this form of the crystal, though it may grow in another, or be amorphous. The clean slab has no moment in rev-vdW-DF2, but r²SCAN+rVV10 has a magnetic state that is 5 meV an atom lower, which isn't used.", "method": "Plane-wave PAW DFT in our DFT code. rev-vdW-DF2 made the structures and vibrations, from starts that learned potentials proposed, and r²SCAN+rVV10, optB88-vdW and RPBE are single points on those structures. optB88-vdW is close kin to rev-vdW-DF2, so their agreement shows little, and RPBE has no dispersion, so it binds large fragments too weakly. A star marks what is adsorbed. Each fragment is alone in its cell on a clean face, where a film that grows is crowded and rough. Energies are electronic, with no zero-point energy unless they say so. The slab is Al48Ti36, with its lowest 48 atoms held, in a cell of 1.37 nm² by 25 Å, with a dipole correction. Its k-mesh is 2×2 shifted for structures and 3×3 for energies, which are extrapolated from a Gaussian smearing of 0.2 eV. Each energy had a search for lower electronic states. rev-vdW-DF2's also tested for a magnet, and the other methods have spin only where it found one. Wavenumbers are with the slab held still, so by the reduced mass the stretch of a bond to one of its atoms is too low, by up to about half where that atom is much the lighter. Reactants and products are each at their lowest found, and apart, from runs that aren't among those timed here. For a metal complex that any cycle doses, a whole silane, H2, O2, O3 and N2O, that is only among the forms in which it lands from the gas. Atoms count as bonded within 1.22 times the sum of their covalent radii plus 0.1 Å, and hollows of different stacking aren't told apart.", "search": "The learned potential PET-MAD began 18 scans and 40 guesses with the bonds half made, and refined the lowest, which it also tried at 24 other places. Another learned potential climbed from 32 copies of the lowest tops. DFT tried 4 of the lowest paths, and a lower one may exist. Moves between sites and conformers are taken to be faster than the step. One calculator jumped between all these structures, which is the likely cause of any warning on its trajectory's energy.", "known_errors": ["Against 15 barriers of small molecules on Ru, Rh, Ir and NiAl, derived from measurements (three are those of functionals that match molecular beams, one of them RPBE), the mean absolute error was 0.41 eV (46% of the mean size) in rev-vdW-DF2, 0.50 (55%) in r²SCAN+rVV10, 0.35 (39%) in optB88-vdW and 0.16 (18%) in RPBE. On average rev-vdW-DF2 put the 7 from the gas 0.56 eV (77%) too low, the 5 splittings on the surface 0.29 eV (31%) too low and the 3 recombinations 0.28 eV (22%) too high. In rev-vdW-DF2, 29 differences between them of over 0.2 eV (0.87 on average) were 58% off, and 86% had the right sign. So rev-vdW-DF2 missed our pass mark (0.2 eV and 25%, with differences under 50% off and 85% right in sign). RPBE met it. Trends between faces are barely tested. No measured case had a halogen, a precursor or a large ligand, or was on Mo or a silicide.", "In all 26 whole reactions that were checked against tabulated enthalpies (of metal halides, carbonyls and RuO₄), all four methods put the way from the gaseous precursor to the film too far uphill, by a mean 1.6 to 1.9 eV a molecule (47% to 57% of the mean size). Their spread doesn't show this error, and how it's shared among the steps is unknown.", "A random 162 steps were searched again on PET-MAD alone, about three times as hard and from another seed. In rev-vdW-DF2 its top was over 0.1 eV lower (about 14% of a typical barrier) in 24, and that much higher in 11. Only 10 of the lower ones were converged saddles that lead to the products, and those were at most 0.5 eV lower.", "As a test of the program alone, VASP made r²SCAN+rVV10 single points on the same structures for 1099 steps of smaller fragments without spin. Its barriers differed from our DFT code's by a mean 0.004 eV (0.6% of their mean size), and by at most 0.03."], "outcome": "The top is a saddle that was converged on DFT's forces, with a negative curvature along its mode. DFT relaxations from its two sides gave the structures before and after it. Those could stop at 0.05 eV/Å, so either may be a shelf and no true minimum.", "top_above_the_reactants_eV": {"rev-vdW-DF2": 0.04, "r²SCAN+rVV10": 0.01, "optB88-vdW": 0.05, "RPBE": 0.12, "range": "0.11 eV, of values near zero (0.04 eV without RPBE)"}, "reaction_energy_eV": {"rev-vdW-DF2": -0.04, "r²SCAN+rVV10": -0.07, "optB88-vdW": -0.03, "RPBE": -0.15, "range": "0.12 eV, of values near zero (0.04 eV without RPBE)", "signs": "too near zero to tell"}, "rates": {"about": "By transition-state theory, at kT/h over the highest in free energy of the top and the two sides, with no tunnelling, diffusion or count of equivalent paths. Where two fragments meet, a constant is per site, and is to be multiplied by both coverages. The adsorbate's atoms vibrate harmonically on a rigid slab, with imaginary modes and those under 50 cm⁻¹ raised to that, which understates the entropy of what is loosely bound.", "°C": [200, 300, 400], "forward": {"rev-vdW-DF2_zero_point_change_to_the_top_eV": 0.0, "rev-vdW-DF2_prefactor_over_the_top_at_300_°C_per_s": "9.3e+11", "log10_rate_constant_per_s": {"rev-vdW-DF2": [11.5, 11.6, 11.7], "r²SCAN+rVV10": [11.8, 11.8, 11.8], "optB88-vdW": [11.4, 11.5, 11.6], "RPBE": [10.7, 10.9, 11.1], "range": [1.1, 0.9, 0.7], "range_without_RPBE": [0.4, 0.3, 0.2]}}, "backward": {"rev-vdW-DF2_zero_point_change_to_the_top_eV": 0.0, "rev-vdW-DF2_prefactor_over_the_top_at_300_°C_per_s": "1.4e+12", "log10_rate_constant_per_s": {"rev-vdW-DF2": [11.4, 11.5, 11.6], "r²SCAN+rVV10": [11.3, 11.4, 11.5], "optB88-vdW": [11.4, 11.5, 11.6], "RPBE": [9.3, 9.8, 10.1], "range": [2.1, 1.7, 1.5], "range_without_RPBE": [0.1, 0.1, 0.1]}}}, "in_rev-vdW-DF2": {"apart": {"Al(CH3)2*": "Al to 4 Al and 1 Ti", "TiBr4*": "Ti to 4 Al and 1 Ti; Br to 1 Al (×4)", "Al(CH3)2Br*": "Al to 4 Al and 1 Ti; Br to 1 Al; C to 1 Al", "TiBr3*": "Ti to 4 Al and 1 Ti; Br to 1 Al (×3)"}, "along_the_path": {"before": {"eV_against_the_top_on_the_structures_mesh": -0.31, "parting_Ti10–Br11_Å": 2.62, "forming_Al1–Br11_Å": 4.56, "bonded": "Al to 4 Al and 1 Ti; C to 1 Al; Ti to 4 Al and 1 Ti; Br to 1 Al (×4)"}, "top": {"eV_against_the_top_on_the_structures_mesh": 0.0, "parting_Ti10–Br11_Å": 4.12, "forming_Al1–Br11_Å": 3.04, "bonded": "Al to 3 Al and 1 Ti; C to 1 Al; Ti to 4 Al and 1 Ti; Br to 2 Al; Br to 1 Al (×3)"}, "after": {"eV_against_the_top_on_the_structures_mesh": -0.08, "parting_Ti10–Br11_Å": 4.63, "forming_Al1–Br11_Å": 2.64, "bonded": "Al to 3 Al and 1 Ti; C to 1 Al; Ti to 4 Al and 1 Ti; Br to 1 Al (×4)"}}, "at_the_top": {"bonds_to_the_slab_Å": {"Al1–Al(s)": [2.6, 2.88, 2.95], "Al1–Ti(s)": [2.7], "C6–Al(s)": [2.15], "Ti10–Ti(s)": [2.68], "Ti10–Al(s)": [2.84, 2.91, 2.94, 3.06], "Br11–Al(s)": [2.54, 2.94], "Br12–Al(s)": [2.66], "Br13–Al(s)": [2.57], "Br14–Al(s)": [2.59]}, "own_bonds_Å": {"Al1–C2": 1.97, "Al1–C6": 2.27, "Ti10–Br12": 2.5, "Ti10–Br13": 2.56, "Ti10–Br14": 2.54}, "bader_charge_e": -2.1, "bader_charges_e": {"Al1": 1.11, "C2": -0.7, "C6": -0.9, "Ti10": 1.11, "Br11": -0.76, "Br12": -0.66, "Br13": -0.69, "Br14": -0.69}, "work_function_eV": {"clean": 4.29, "with_it": 4.61}, "d_band_centre_of_the_bonded_atoms_when_clean_eV": 1.13, "moment_of_the_cell_μB": 0.18, "largest_move_of_a_slab_atom_Å": 0.25, "wavenumbers_cm-1": "37i 29 39 43 56 65 81 82 92 94 102 111 118 126 127 140 149 168 199 215 215 230 252 274 381 527 610 633 650 664 1171 1187 1381 1384 1391 1396 2897 2920 2954 2991 2997 3011", "structure_Å": "Al1 0.00 0.00 1.41; C2 -0.52 0.97 3.04; H3 -1.57 1.30 3.00; H4 0.10 1.88 3.15; H5 -0.39 0.36 3.95; C6 1.80 -1.04 2.32; H7 1.08 -1.66 2.91; H8 2.07 -0.15 2.91; H9 2.71 -1.66 2.28; Ti10 -4.35 -5.38 1.50; Br11 -1.93 -2.15 2.33; Br12 -5.60 -3.51 2.58; Br13 -5.91 -7.11 2.57; Br14 -2.30 -6.32 2.65; Ti(s) -0.18 0.30 -1.27; Al(s) 1.88 1.72 -0.09; Al(s) 2.02 -1.09 0.18; Al(s) -2.32 -1.07 0.07; Ti(s) -4.30 -5.30 -1.18; Al(s) -6.40 -6.73 0.07; Al(s) -2.11 -6.67 0.09; Al(s) -6.39 -3.88 0.07; Al(s) -2.15 -3.90 -0.02"}}, "doubts": ["Some of these results are doubtful; see the notes after them."], "notes_on_the_results": {"doubts": ["TiBr3* has a moment, but r²SCAN+rVV10 would make the whole slab a magnet. So that method ran without spin, and its energy includes rev-vdW-DF2's change with spin, of -0.00 eV.", "TiBr3* has a moment in RPBE that differs from rev-vdW-DF2's by over 2 μB, so that energy may include the slab's own magnetism.", "The top has a moment, but r²SCAN+rVV10 would make the whole slab a magnet. So that method ran without spin, and its energy includes rev-vdW-DF2's change with spin, of -0.00 eV.", "The top has a moment in RPBE that differs from rev-vdW-DF2's by over 2 μB, so that energy may include the slab's own magnetism.", "The minimum just before the top, with the reactants side by side, lies 0.27 eV below them apart, so the barrier from there is that much higher."]}, "run_times": ["a search for a fragment's poses with the learned potential PET-MAD (93 atoms): 303 s on 16 vCPUs (AMD EPYC).", "a search for a step's saddles with the learned potential PET-MAD (98 atoms): 1,790 s on 16 vCPUs (Intel Xeon).", "rev-vdW-DF2 search for a saddle and its ends in our DFT code, with the learned potential PET-MAD choosing the steps, 2 runs (98 atoms): 766 to 894 s each on 16 vCPUs (AMD EPYC).", "rev-vdW-DF2 relaxation of a slab in our DFT code (84 atoms): 24 s on 16 vCPUs (AMD EPYC).", "rev-vdW-DF2 single point on a slab in our DFT code, with a search for lower electronic states, 4 runs (84 to 98 atoms): 22 to 314 s each on 16 vCPUs (AMD EPYC).", "r²SCAN+rVV10 single point on a slab in our DFT code, with a search for lower electronic states, 2 runs (84 to 98 atoms): 85 to 141 s each on 16 vCPUs (AMD EPYC).", "optB88-vdW single point on a slab in our DFT code, with a search for lower electronic states, 2 runs (84 to 98 atoms): 35 to 319 s each on 16 vCPUs (AMD EPYC).", "RPBE single point on a slab in our DFT code, with a search for lower electronic states, 2 runs (84 to 98 atoms): 26 to 446 s each on 16 vCPUs (AMD EPYC).", "searches for saddles and their ends with a learned potential, and not DFT (98 atoms): 29 s on one shared H100.", "rev-vdW-DF2 force constants of an adsorbate by finite differences in our DFT code, 3 runs (98 atoms): 272 to 481 s each on 16 vCPUs (AMD EPYC)."]}